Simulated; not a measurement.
{"material": "amorphous SiO₂/largely crystalline HfO₂ with an oxide layer of 75% W and 25% Na", "family": "dipole layers between amorphous silica and largely crystalline hafnia", "design": {"dopant": "W", "codopant": "Na", "share": 25}, "added_cations_1e14_per_cm2": {"Na": 1.81, "W": 5.44}, "method": "Learned potentials made this structure. NEP89 quenched the two films, and PET-MAD relaxed them, and then, with every mass set to 25 u, melted the middle of the stack at 5000 K, held it at 3200 K for 4.5 ps, cooled it to 1400 K in 9 ps and then to 100 K, and relaxed it. r²SCAN at 500 eV (PAW, Γ point, dipole correction) then relaxed it for up to 12 steps, towards 0.12 eV/Å. Atoms tagged 0 stayed where the potentials put them, and those tagged 2 moved as one body. The undoped stacks' and crystalline oxides' values were calculated beforehand in the DFT code, with the same PAW files. A threshold shift is the vacuum step of a blank, which is the same stack with a layer of HfO₂, less this stack's.", "check_against_measurements": "This method missed its check: for six elements, differences between mean shifts were 0.32 V off, where 0.25 was allowed and predicting no change gives 0.44. That supports a large change's direction, and not its size. The other quantities are unchecked. No measured shift was compared for Na. No measured shift was compared for W.", "limits": "There is no silicon channel, gate metal or fixed charge, and the layer was put at the interface by hand. The potentials have no explicit long-range electrostatics. PET-MAD's energies favour large dipoles more than r²SCAN's do, so it probably exaggerates differences between layers. The slab's free faces can set its gap. The melt's height is fixed by an assumed volume for each oxide, which the added thickness mostly repeats.", "note": "This is one small glass. Its step scatters from glass to glass by 0.6 to 1.2 V, depending on the layer, so only the mean of many is a prediction. A state's shares are as the DFT code divides it among the atoms, and another division would give other shares.", "zero_of_the_shifts": "The blank only adds HfO₂ to HfO₂, which should shift nothing, yet its vacuum step lies 0.26 ± 0.05 V from that of the stack with no layer, for an unknown cause. So the zero of these shifts is unsure by about that much, and those from the blank were mostly more negative than the measured ones.", "threshold_shift_of_all_cells_V": {"mean": -0.614, "standard_error": 0.08, "cells": 126, "mean_from_the_stack_with_no_layer": -0.355}, "r2SCAN": {"vacuum_step_hafnia_less_silica_eV": -1.22, "slab_gap_eV": 2.985, "highest_filled_state_shares": {"Si": 0.0, "O": 0.95, "Hf": 0.05, "Na": 0.0, "W": 0.0}, "lowest_empty_state_shares": {"Si": 0.0, "O": 0.38, "Hf": 0.05, "Na": 0.0, "W": 0.56}, "threshold_shift_V": -0.632, "largest_force_left_eV_per_angstrom": 0.471, "dopants": {"Na": {"effective_coordination_number": 3.88, "oxygen_bond_angstrom": 2.401, "share_of_its_oxygens_on_Si": 0.11, "share_of_its_oxygens_on_Hf": 0.67}, "W": {"effective_coordination_number": 4.51, "oxygen_bond_angstrom": 1.831, "share_of_its_oxygens_on_Si": 0.0, "share_of_its_oxygens_on_Hf": 0.64}}, "Si_O_Si_bridges": 48, "oxygens_on_one_Si": 0, "O_O_bonds": 0}, "structure_from_the_learned_potentials": {"cell_angstrom": [10.5, 10.5, 30.0], "elements": "Si Si Si O O O O O Si O O O O O O O O O Si O Si O O O Si O O O O O Si O Si O O Si Si O Si Si Si O O O Si O O O Si O O Si O Si Si O O O O O O O O Si O O O Si Si O Si Si Hf O O Hf Hf O Hf O O O O O O Hf O Hf O Hf Hf O O Hf Hf O O O O Hf O O Hf O O O O Hf Hf Hf O Hf O O O O O Hf O O O O O Hf O Hf Hf O Hf O O O Hf O Hf O O O O O Hf O O O O O Na O O Na W W O O O W O O O W W O O O O O O O O O W", "tags": "101000110010010110110100101010110101100011110110011011010001100101011000122122212221121222221212122211121121112211112121112121221111222221211121111111111111111111111111111", "positions_angstrom": [[4.928, 8.145, 11.27], [5.356, 6.507, 5.828], [5.486, 1.675, 9.18], [4.18, 5.397, 5.667], [1.628, 4.806, 5.595], [1.114, 8.47, 7.762], [4.585, 2.478, 10.266], [4.759, 3.963, 12.396], [8.049, 5.33, 6.04], [6.78, 2.412, 8.492], [0.057, 1.548, 12.442], [6.089, 2.103, 5.976], [2.906, 4.525, 7.891], [2.837, 2.113, 12.374], [0.042, 10.028, 5.963], [8.697, 3.154, 11.52], [4.898, 6.743, 12.131], [6.75, 5.894, 5.234], [2.937, 5.595, 9.102], [5.852, 9.251, 12.043], [1.043, 8.726, 6.17], [5.496, 7.953, 9.767], [2.514, 9.02, 5.61], [9.442, 9.755, 8.296], [0.346, 1.788, 9.447], [4.476, 9.098, 7.514], [3.379, 8.611, 11.11], [7.927, 3.803, 6.548], [1.814, 10.143, 12.42], [8.487, 1.21, 6.745], [9.662, 4.181, 10.706], [1.628, 1.266, 10.29], [0.017, 8.71, 8.92], [10.441, 5.118, 11.791], [3.513, 2.834, 5.954], [1.579, 1.177, 11.926], [9.119, 1.578, 11.626], [0.571, 7.324, 5.509], [4.574, 1.642, 6.327], [4.758, 7.742, 8.348], [4.365, 2.465, 11.887], [9.506, 1.128, 10.113], [6.107, 0.441, 10.059], [5.37, 1.323, 12.461], [0.358, 5.767, 5.948], [0.247, 3.366, 9.791], [0.861, 9.212, 10.187], [5.62, 6.753, 7.41], [9.351, 6.058, 8.474], [1.593, 5.84, 9.976], [8.838, 5.034, 9.614], [4.083, 9.208, 5.933], [4.081, 5.194, 10.184], [1.296, 5.966, 11.58], [9.804, 0.37, 7.167], [9.681, 7.398, 9.304], [4.896, 7.964, 5.208], [0.142, 5.61, 7.569], [4.504, 1.344, 7.932], [7.883, 0.63, 12.105], [2.596, 5.393, 12.367], [0.369, 1.413, 7.872], [4.37, 0.25, 5.509], [4.124, 5.327, 11.804], [9.456, 5.36, 5.213], [1.162, 7.506, 12.063], [3.315, 7.041, 8.514], [1.806, 8.853, 11.444], [6.34, 0.279, 11.668], [8.207, 6.273, 7.36], [3.06, 4.377, 6.268], [7.349, 2.369, 6.956], [6.375, 7.424, 19.396], [9.866, 5.179, 24.735], [6.369, 7.986, 24.791], [8.131, 10.106, 20.651], [1.119, 9.137, 24.36], [9.868, 10.429, 24.736], [8.116, 3.887, 24.364], [2.917, 3.715, 20.781], [1.118, 7.668, 22.969], [1.116, 5.143, 22.777], [2.866, 5.18, 24.731], [9.641, 1.184, 21.128], [8.329, 0.775, 16.082], [2.868, 1.304, 23.261], [9.104, 6.145, 15.965], [8.12, 9.136, 24.364], [6.364, 2.737, 24.792], [6.367, 1.3, 23.266], [1.117, 3.888, 24.359], [8.115, 2.416, 22.978], [4.795, 3.466, 19.104], [2.868, 6.554, 23.261], [8.145, 4.865, 20.747], [4.626, 10.393, 22.778], [4.686, 8.656, 19.052], [2.868, 7.99, 24.786], [4.623, 5.144, 22.779], [4.618, 3.887, 24.361], [3.16, 9.912, 15.818], [2.794, 6.25, 21.0], [1.228, 10.042, 20.552], [8.118, 7.666, 22.975], [6.449, 8.961, 20.828], [3.616, 4.308, 15.463], [8.117, 5.14, 22.781], [3.023, 7.51, 19.363], [9.867, 7.434, 19.58], [3.141, 2.238, 19.26], [4.62, 7.668, 22.973], [9.865, 1.301, 23.264], [2.986, 8.975, 20.889], [6.4, 3.742, 20.942], [2.327, 7.105, 17.332], [6.352, 6.278, 21.123], [8.117, 10.391, 22.781], [6.396, 2.281, 19.457], [6.367, 5.178, 24.738], [9.856, 9.027, 20.976], [9.916, 3.683, 20.902], [8.236, 3.312, 19.36], [1.116, 10.393, 22.777], [9.182, 9.948, 17.44], [9.871, 7.989, 24.787], [4.683, 10.079, 20.632], [4.621, 9.137, 24.362], [1.115, 2.416, 22.97], [1.153, 4.767, 20.615], [6.597, 6.922, 14.541], [6.486, 1.018, 21.12], [9.886, 6.205, 21.214], [6.369, 6.551, 23.265], [4.618, 2.418, 22.972], [9.867, 6.552, 23.263], [6.368, 10.427, 24.74], [2.869, 10.43, 24.73], [4.817, 0.966, 19.198], [2.866, 2.74, 24.785], [8.034, 8.849, 16.06], [4.639, 4.833, 20.678], [2.829, 1.005, 21.006], [9.868, 2.739, 24.789], [0.636, 5.844, 19.017], [2.576, 4.139, 18.057], [1.183, 8.395, 19.405], [4.348, 8.099, 14.809], [9.774, 2.653, 17.528], [0.456, 10.268, 16.476], [5.148, 4.78, 17.226], [2.308, 3.631, 16.362], [8.277, 2.519, 16.462], [6.719, 2.892, 17.285], [4.682, 6.154, 19.16], [3.295, 2.022, 17.137], [0.729, 6.729, 16.555], [1.021, 2.689, 19.435], [10.112, 7.94, 17.481], [8.209, 8.788, 18.956], [7.603, 7.125, 15.941], [2.115, 0.49, 16.669], [8.041, 0.903, 18.925], [8.397, 3.413, 15.017], [8.141, 6.226, 19.287], [10.381, 0.38, 18.992], [0.971, 7.481, 15.058], [6.467, 6.823, 17.316], [2.302, 0.244, 18.497], [0.924, 4.882, 16.117], [1.515, 2.054, 15.613], [9.769, 2.196, 19.52]]}, "structure_after_r2SCAN": {"cell_angstrom": [10.5, 10.5, 30.0], "elements": "Si Si Si O O O O O Si O O O O O O O O O Si O Si O O O Si O O O O O Si O Si O O Si Si O Si Si Si O O O Si O O O Si O O Si O Si Si O O O O O O O O Si O O O Si Si O Si Si Hf O O Hf Hf O Hf O O O O O O Hf O Hf O Hf Hf O O Hf Hf O O O O Hf O O Hf O O O O Hf Hf Hf O Hf O O O O O Hf O O O O O Hf O Hf Hf O Hf O O O Hf O Hf O O O O O Hf O O O O O Na O O Na W W O O O W O O O W W O O O O O O O O O W", "tags": "101000110010010110110100101010110101100011110110011011010001100101011000122122212221121222221212122211121121112211112121112121221111222221211121111111111111111111111111111", "positions_angstrom": [[4.951, 8.135, 11.27], [5.356, 6.507, 5.828], [5.491, 1.669, 9.181], [4.18, 5.397, 5.667], [1.628, 4.806, 5.595], [1.114, 8.47, 7.762], [4.591, 2.462, 10.271], [4.819, 3.952, 12.362], [8.049, 5.33, 6.04], [6.78, 2.412, 8.492], [0.098, 1.533, 12.435], [6.089, 2.103, 5.976], [2.906, 4.525, 7.891], [2.862, 2.104, 12.364], [0.042, 10.028, 5.963], [8.727, 3.148, 11.524], [4.934, 6.715, 12.131], [6.75, 5.894, 5.234], [2.948, 5.593, 9.094], [5.892, 9.233, 12.009], [1.043, 8.726, 6.17], [5.502, 7.933, 9.762], [2.514, 9.02, 5.61], [9.442, 9.755, 8.296], [0.363, 1.782, 9.454], [4.476, 9.098, 7.514], [3.399, 8.567, 11.096], [7.927, 3.803, 6.548], [1.847, 10.122, 12.392], [8.487, 1.21, 6.745], [9.691, 4.175, 10.714], [1.652, 1.248, 10.279], [0.017, 8.71, 8.92], [10.482, 5.099, 11.804], [3.513, 2.834, 5.954], [1.608, 1.154, 11.918], [9.144, 1.574, 11.649], [0.571, 7.324, 5.509], [4.574, 1.642, 6.327], [4.758, 7.742, 8.348], [4.397, 2.441, 11.896], [9.531, 1.125, 10.128], [6.117, 0.434, 10.048], [5.405, 1.304, 12.455], [0.358, 5.767, 5.948], [0.274, 3.361, 9.798], [0.875, 9.193, 10.18], [5.62, 6.753, 7.41], [9.351, 6.058, 8.474], [1.62, 5.826, 9.986], [8.868, 5.027, 9.618], [4.083, 9.208, 5.933], [4.135, 5.185, 10.127], [1.335, 5.95, 11.593], [9.804, 0.37, 7.167], [9.68, 7.4, 9.294], [4.896, 7.964, 5.208], [0.142, 5.61, 7.569], [4.504, 1.344, 7.932], [7.908, 0.604, 12.079], [2.67, 5.375, 12.328], [0.369, 1.413, 7.872], [4.37, 0.25, 5.509], [4.186, 5.292, 11.732], [9.456, 5.36, 5.213], [1.185, 7.491, 12.058], [3.315, 7.041, 8.514], [1.829, 8.831, 11.427], [6.369, 0.263, 11.654], [8.207, 6.273, 7.36], [3.06, 4.377, 6.268], [7.349, 2.369, 6.956], [6.682, 6.025, 18.982], [10.164, 3.753, 24.327], [6.667, 6.56, 24.383], [8.423, 8.706, 20.25], [1.417, 7.711, 23.952], [10.166, 9.003, 24.328], [8.414, 2.461, 23.956], [3.195, 2.311, 20.375], [1.416, 6.242, 22.561], [1.414, 3.717, 22.369], [3.164, 3.754, 24.323], [9.923, -0.205, 20.723], [8.509, -0.603, 15.68], [3.166, -0.122, 22.853], [9.526, 4.74, 15.712], [8.418, 7.71, 23.956], [6.662, 1.311, 24.384], [6.665, -0.126, 22.858], [1.415, 2.462, 23.951], [8.413, 0.99, 22.57], [5.085, 2.072, 18.718], [3.166, 5.128, 22.853], [8.447, 3.461, 20.341], [4.924, 8.967, 22.37], [5.0, 7.278, 18.626], [3.166, 6.564, 24.378], [4.921, 3.718, 22.371], [4.916, 2.461, 23.953], [3.377, 8.636, 15.312], [3.094, 4.841, 20.576], [1.529, 8.619, 20.167], [8.416, 6.24, 22.567], [6.752, 7.544, 20.419], [3.999, 2.924, 15.074], [8.415, 3.714, 22.373], [3.346, 6.128, 18.95], [10.157, 6.054, 19.17], [3.429, 0.848, 18.858], [4.918, 6.242, 22.565], [10.163, -0.125, 22.856], [3.314, 7.571, 20.484], [6.697, 2.34, 20.543], [2.647, 5.78, 16.942], [6.654, 4.865, 20.707], [8.415, 8.965, 22.373], [6.684, 0.891, 19.056], [6.665, 3.752, 24.33], [10.14, 7.628, 20.575], [10.241, 2.263, 20.508], [8.54, 1.916, 18.974], [1.414, 8.967, 22.369], [9.426, 8.596, 17.021], [10.169, 6.563, 24.379], [4.997, 8.674, 20.22], [4.919, 7.711, 23.954], [1.413, 0.99, 22.562], [1.449, 3.396, 20.186], [7.135, 5.376, 14.081], [6.784, -0.398, 20.708], [10.207, 4.791, 20.788], [6.667, 5.125, 22.857], [4.916, 0.992, 22.564], [10.165, 5.126, 22.855], [6.666, 9.001, 24.332], [3.167, 9.004, 24.322], [5.109, -0.422, 18.805], [3.164, 1.314, 24.377], [8.378, 7.417, 15.634], [4.93, 3.433, 20.268], [3.105, -0.405, 20.584], [10.166, 1.313, 24.38], [0.91, 4.45, 18.562], [2.91, 2.821, 17.646], [1.495, 6.972, 19.061], [4.13, 6.658, 14.659], [10.031, 1.257, 17.108], [0.681, 8.987, 16.062], [5.471, 3.425, 16.824], [2.642, 2.312, 15.958], [8.526, 1.145, 16.054], [6.991, 1.54, 16.914], [4.995, 4.763, 18.75], [3.55, 0.671, 16.753], [1.033, 5.401, 16.184], [1.316, 1.316, 18.955], [10.472, 6.646, 17.121], [8.493, 7.397, 18.545], [7.992, 5.679, 15.551], [2.351, -0.825, 16.24], [8.337, -0.495, 18.515], [8.616, 2.057, 14.611], [8.44, 4.824, 18.883], [10.67, -1.018, 18.607], [1.273, 6.2, 14.7], [6.785, 5.417, 16.883], [2.587, -1.167, 18.04], [1.313, 3.584, 15.658], [1.795, 0.762, 15.207], [10.079, 0.802, 19.118]]}, "run_times": ["melt and quench of 2 cells with the learned potential PET-MAD, 64 runs (171 atoms): 2,325 to 6,696 s each on 4 vCPUs (AMD EPYC, Intel Xeon).", "r²SCAN relaxation, 127 runs (171 atoms): 141 to 1,203 s each on 16 vCPUs (AMD EPYC, Intel Xeon).", "HSE06 single point, 4 runs (171 atoms): 728 to 1,085 s each on 16 vCPUs (AMD EPYC, Intel Xeon)."]}